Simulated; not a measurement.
{"formula": "NiRh7", "space_group": "Fm-3m", "property": "electric field gradients and quadrupole couplings", "method": {"name": "r²SCAN", "program": "dft", "known_error": "In our tests on 74 crystals, none a known magnet or with a U, 83 quadrupole couplings lay typically 10% from the measured ones, but small ones can be far off, and in four salts with nearly degenerate d orbitals Fe's Mössbauer splittings were mostly 1.6 to 3 times too large."}, "notes": ["The gradients are for atoms at rest. Vzz is the tensor's principal value of largest size. A site's number counts its element's sites in the structure's order.", "The gradients are those of the magnetic state, whose order, uneven filling of the orbitals or slight distortion can give a site a gradient or an asymmetry that the structure's symmetry forbids. Where it makes a site's atoms differ, the largest is given.", "The remaining notes are on the crystal's structure and ground state.", "r²SCAN can give a metal moments that are too large, or that the real one lacks, and can choose the wrong order."], "structure": {"cell": {"a": 7.553}, "sites": [["Ni", "4a", 0, 0, 0], ["Rh", "4b", 0.5, 0.5, 0.5], ["Rh", "24d", 0, 0.25, 0.25]], "relaxed_in": "r²SCAN", "starting_structure": "a calculated one from the Alexandria database"}, "values": {"sites": {"Ni": {"Vzz_1e21_V_per_m2": 0.0}, "Rh1": {"Vzz_1e21_V_per_m2": 0.0}, "Rh2": {"Vzz_1e21_V_per_m2": -1.48, "asymmetry": 0.7, "Vzz_axis": "along ⟨110⟩ (towards a neighbouring Ni)"}}}, "ground_state": {"method": "r²SCAN", "program": "dft", "energy_above_hull_meV_per_atom": 18, "magnetic_order": "ferromagnetic"}, "notes_on_the_results": {"notes": ["By Löwdin's projections, Rh2's d orbitals hold 8.19 electrons, and dxy + dx²−y² − (dxz + dyz)/2 − dz² is −0.10, with z along the axis of Vzz. These counts move charge from anions to cations, so they compare only between sites with like neighbours, and to about 0.03 electron. A positive imbalance makes Vzz more positive, but uneven p orbitals, which aren't counted, often outweigh it."]}, "run_times": {"this_property": ["r²SCAN single point with electric field gradients (8 atoms, 15×15×15 k-mesh, spin-polarised): 30 s on 16 vCPUs (AMD EPYC).", "r²SCAN single point with electric field gradients (8 atoms, 12×12×12 k-mesh, spin-polarised): 47 s on 4 vCPUs (AMD EPYC).", "r²SCAN single point (8 atoms, 9×9×9 k-mesh, spin-polarised): 38 s on 4 vCPUs (AMD EPYC).", "Together these used 14 vCPU-minutes."]}}